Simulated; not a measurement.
{"formula": "Na4WO2N2", "space_group": "P-1", "property": "electric field gradients and quadrupole couplings", "method": {"name": "r²SCAN", "program": "dft", "known_error": "In our tests on 74 crystals, 83 quadrupole couplings of various elements lay typically 10% from the measured ones, and within 25% four times in five, though small ones can be far off."}, "notes": ["The gradients are for atoms at rest. Vzz is the tensor's principal value of largest size. A coupling is the size of eQVzz/h, for the isotope's tabulated quadrupole moment Q (Stone, IAEA, INDC(NDS)-0833, 2021). A site's number counts its element's sites in the structure's order.", "Spin–orbit coupling is left out, which can move the gradients at and beside W. In our tests it moved some heavy elements' by next to nothing, and Bi's in Bi₂Se₃ by over half.", "We haven't compared a gradient at W with measurement, so the known error doesn't cover it.", "The remaining notes are on the crystal's structure and ground state.", "The gap in r²SCAN is typically 20 to 30% too narrow, by our tests."], "caution": "Some of these results are doubtful; see the notes after them.", "values": {"sites": {"Na1": {"Vzz_1e21_V_per_m2": -1.12, "asymmetry": 0.4, "Vzz_axis": "at 16° to its shortest bond (to N)", "isotope": "23Na", "quadrupole_coupling_size_MHz": 2.81, "highest_NQR_line_MHz": 1.44}, "Na2": {"Vzz_1e21_V_per_m2": 0.89, "asymmetry": 0.19, "Vzz_axis": "at 87° to its shortest bond (to O)", "isotope": "23Na", "quadrupole_coupling_size_MHz": 2.24, "highest_NQR_line_MHz": 1.13}, "Na3": {"Vzz_1e21_V_per_m2": -1.39, "asymmetry": 0.46, "Vzz_axis": "at 41° to its shortest bond (to O)", "isotope": "23Na", "quadrupole_coupling_size_MHz": 3.49, "highest_NQR_line_MHz": 1.81}, "Na4": {"Vzz_1e21_V_per_m2": 1.3, "asymmetry": 0.1, "Vzz_axis": "at 84° to its shortest bond (to N)", "isotope": "23Na", "quadrupole_coupling_size_MHz": 3.28, "highest_NQR_line_MHz": 1.64}, "W": {"Vzz_1e21_V_per_m2": 9.89, "asymmetry": 0.44}, "O1": {"Vzz_1e21_V_per_m2": 2.53, "asymmetry": 0.96, "isotope": "17O", "quadrupole_coupling_size_MHz": 1.57, "highest_NQR_line_MHz": 0.417}, "O2": {"Vzz_1e21_V_per_m2": 2.57, "asymmetry": 0.93, "isotope": "17O", "quadrupole_coupling_size_MHz": 1.59, "highest_NQR_line_MHz": 0.426}, "N1": {"Vzz_1e21_V_per_m2": -2.37, "asymmetry": 0.95, "isotope": "14N", "quadrupole_coupling_size_MHz": 1.17, "highest_NQR_line_MHz": 1.16}, "N2": {"Vzz_1e21_V_per_m2": 2.66, "asymmetry": 0.9, "isotope": "14N", "quadrupole_coupling_size_MHz": 1.32, "highest_NQR_line_MHz": 1.28}}}, "structure": {"cell": {"a": 5.842, "b": 5.866, "c": 8.855, "alpha": 83.34, "beta": 71.7, "gamma": 69.67}, "sites": [["Na", "2i", 0.02, 0.2581, 0.4476], ["Na", "2i", 0.1108, 0.7216, 0.1864], ["Na", "2i", 0.2582, 0.2365, 0.0181], ["Na", "2i", 0.446, 0.2412, 0.5957], ["W", "2i", 0.341, 0.7183, 0.7654], ["O", "2i", 0.1435, 0.5126, 0.8174], ["O", "2i", 0.3484, 0.8417, 0.9485], ["N", "2i", 0.2029, 0.9611, 0.6411], ["N", "2i", 0.3426, 0.4556, 0.3528]], "relaxed_in": "r²SCAN", "starting_structure": "a calculated one from the Alexandria database"}, "ground_state": {"method": "r²SCAN", "program": "dft", "energy_above_hull_meV_per_atom": 0, "magnetic_order": "none"}, "notes_on_the_results": {"notes": ["Where the asymmetry is near 1, Vzz's sign and axis say little."]}, "run_times": {"this_property": ["r²SCAN single point with electric field gradients (18 atoms, 168 k-points): 17 s on 16 vCPUs (Intel Xeon)."]}}